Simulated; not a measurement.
{"formula": "KCl", "space_group": "Fm-3m", "property": "the optical frequencies, with the atoms that move in each", "method": {"name": "lattice dynamics at Γ, starting from the crystal as relaxed in MS2", "program": "VASP 6.6.1", "run_in": "MS2", "as_run": ["VASP calculated the vibrations at Γ from displacements in MS2, for the relaxed crystal."], "in_general": "The harmonic frequencies at the zone centre of the primitive cell are calculated in the ground state's own method and magnetic order, for a metal or an insulator. They leave out the longitudinal shift, anharmonicity and the rest of the zone, so they can't show that a crystal is stable. Against 15 or more crystals' measurements, r²SCAN's and HSE06's highest frequency was typically 2 or 3% off, more if soft. Our DFT code gives the force constants, or VASP the forces on displaced atoms, from which our own scripts take them. The scripts impose the crystal's symmetry and the acoustic sum rule, and find the modes."}, "notes": ["VASP calculated the vibrations at Γ from displacements in MS2, for the relaxed crystal."], "values": {"lowest_optical_vibration_at_Γ_in_cm⁻¹": 141, "highest_vibration_at_Γ_without_the_longitudinal_shift_in_cm⁻¹": 141}, "structure": {"cell": {"a": 6.291}, "sites": [["K", "4a", 0, 0, 0], ["Cl", "4b", 0.5, 0.5, 0.5]], "relaxed_in": "MS2", "starting_structure": "a measured one from the Crystallography Open Database"}, "notes_on_the_results": {"notes": ["Optical vibrations at Γ in cm⁻¹: 141 (×3). Its kinetic energy is 52% Cl and 48% K. In a polar crystal these are the transverse frequencies.", "Each element's frequency in cm⁻¹, if one of its atoms moved in every primitive cell, all in step, with the other atoms held, as a root mean square over sites and directions: K 97 and Cl 102. The root mean square of all the frequencies at Γ, with the three acoustic ones as zero, is 99 cm⁻¹."]}, "run_times": {"this_calculation": ["VASP, MS2 forces in one displaced cell for Γ phonons, 2 runs (2 atoms, 5×5×5 k-mesh): 14 to 17 s each on 16 vCPUs (Intel Xeon)."]}}